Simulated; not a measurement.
{"series": "the passivants of one bond (at Si109–Si110, one of the stack's own Si–Si bonds) in a stack of Si₄O₅N₂ on Si(001), by the passivant", "what_changes": "the passivant", "about": "These values are gathered from the members' own records, and the series may have further members that aren't given here. A pair of members is compared in the methods that have both. The methods disagree on it if two put it in opposite orders, each by more than any stated margin, and it's otherwise too close to tell if one is within that margin. Signs are counted likewise. A percentage is null where the mean size is within the margin. Agreement between methods doesn't show that they're right.", "quantities": [{"quantity": "the binding energy against the free atoms or radicals, in eV, with the Fermi level at mid-gap in Si", "methods_and_checks": ["Plane-wave PAW DFT, with waves that fade out about a cutoff of 510 eV and end at 561, the one k-point (¼, ¼, ¼) and 0.01 eV of Gaussian smearing. The meta-GGA r²SCAN and the screened hybrid HSE06 each relaxed all the atoms, at a fixed lattice. The learned potential PET-MAD proposed the forms. Each defect is in its lowest held charge, and a group such as OH is whole unless a note says otherwise. A layer's band edges are calculated apart, in the same functional on a k-mesh, and lined up by the potential at its inner atoms. They are the bulk material's, and lack a thin layer's confinement, though a monolayer's are those of the lone sheet. A crystal's have r²SCAN's shift from spin–orbit coupling, which nothing else has, and a glass's lie in the tails of its bands. Against 10 measured activation energies of H₂'s reaction with dangling bonds and of the H's loss, with zero-point terms, HSE06 was 0.35 eV off on average (16% of their size). That missed our marks, but beat predicting no change between like cases. The others' mean misses were: HISS 0.36 eV (17%), r²SCAN 0.39 eV (18%). At the Si and Ge of a channel, its barriers counted from H₂ in the gas were on average 0.33 eV too low (21%), and its energies to free an H atom 0.48 eV too high (18%). Some of the measured barriers count from H₂ dissolved in the oxide, which could move that first error by 0.1 eV (6%) either way. Those are all in Si, SiGe, SiC or SiO₂, and no other material's, passivant's or step's energy was checked. r²SCAN's anharmonic X–H stretches were on average 2.6% from 12 measured ones, some of them on free surfaces. That failed our check, as it did no better between like cases than predicting no change. Against 10 measured levels of dangling bonds at Si and SiC under SiO₂, HSE06 was 0.58 eV off on average (28% of the gap). That failed our check, as it did no better between like cases than predicting no change. On Si its +1/0 levels were on average 0.31 eV too low (28%), and its 0/−1 levels 0.13 eV too high (12%). On SiC those of a C adatom over a second-layer C, which may not be the measured centre, were 2.01 eV too high (62%). Against 46 measured levels of main-group defects in bulk crystals, placed in the middle of such stacks' channels, HSE06 gave a value for 43, and was 0.13 eV off on average (7% of the gap). That missed our marks, but beat predicting no change between like cases. Against 24 measured levels of transition metals placed likewise, HSE06 was 0.18 eV off on average (13% of the gap). That passed our check. Against 9 measured levels in insulators, which are less surely assigned, HSE06 gave a value for 7, and was 0.54 eV off on average (8% of the insulator's calculated gap), mostly too low. That missed our marks, but beat predicting no change between like cases. Against 36 measured valence offsets at insulators, HSE06 was 0.73 eV off on average (36% of their size), mostly too low. That missed our marks, but beat predicting no change between like cases. HSE06's isotropic hyperfine couplings were a median of 22% from 9 measured ones. That missed our marks, but beat predicting no change between like cases."], "members": [{"member": "2 F", "HSE06": 9.11, "HISS": 9.38, "r²SCAN": 9.56}, {"member": "2 H", "note": "With the passivant: In HSE06's charge +1 the defect's rebonding has left Si112 short of a bond, about 4 Å away and 0.9 Å into the Si from interface 1, Si(001) under Si₄O₅N₂. In charge +1 an unpaired electron is centred there. A carrier on such an atom counts as staying at the defect, but the place given and the model of the images don't follow it there. With the passivant: In HSE06's charge +1 one of the stack's own H atoms has left its bond (Si112–H119), which makes another defect. Its energy and levels include that reaction.", "HSE06": 4.56, "HISS": 4.7, "r²SCAN": 4.73}, {"member": "Cl", "note": "At mid-gap HSE06 has the charge 0 when bare, and +1 with the passivant. In HSE06's charge −1 the passivant is beyond a covalent bond's length from every atom of the stack. In HSE06's charge 0 the named bond is still whole, and another has broken. With the passivant: In HSE06's charge 0 the defect's rebonding has left Si100 short of a bond, about 4 Å away and 2.3 Å into the Si from interface 1, Si(001) under Si₄O₅N₂. In charge 0 an unpaired electron is centred there. A carrier on such an atom counts as staying at the defect, but the place given and the model of the images don't follow it there. ", "HSE06": 1.84, "HISS": 1.93, "r²SCAN": 2.11}, {"member": "F", "note": "At mid-gap HSE06 has the charge 0 when bare, and +1 with the passivant. With the passivant: In HSE06's charge 0 and −1 one of the stack's own H atoms has left its bond (Si112–H119), which makes another defect. Its energy and levels include that reaction.", "HSE06": 4.34, "HISS": 4.53, "r²SCAN": 4.54}, {"member": "H", "note": "At mid-gap HSE06 has the charge 0 when bare, and +1 with the passivant. In HSE06's charge +1 the passivant has left the defect's own atoms, and bonds to N131. With the passivant: In charge +1 the atoms ended in different forms in HSE06 and r²SCAN, so part of their difference is one of structure. With the passivant: In HSE06's charge 0 and −1 one of the stack's own H atoms has left its bond (Si112–H119), which makes another defect. Its energy and levels include that reaction.", "HSE06": 1.96, "HISS": 1.98, "r²SCAN": 1.89}, {"member": "H and Cl", "note": "In HSE06's charge 0 the named bond is still whole, and another has broken. With the passivant: In HSE06's charge −1 the defect's rebonding has left Si112 short of a bond, about 4 Å away and 0.9 Å into the Si from interface 1, Si(001) under Si₄O₅N₂. In charge −1 an unpaired electron is centred there. A carrier on such an atom counts as staying at the defect, but the place given and the model of the images don't follow it there. With the passivant: In HSE06's charge −1 and −2 one of the stack's own H atoms has left its bond (Si112–H119), which makes another defect. Its energy and levels include that reaction.", "HSE06": 4.64, "HISS": 4.74, "r²SCAN": 4.96}, {"member": "H and F", "note": "With the passivant: In HSE06's charge +1 the defect's rebonding has left Si112 short of a bond, about 4 Å away and 0.9 Å into the Si from interface 1, Si(001) under Si₄O₅N₂. In charge +1 an unpaired electron is centred there. A carrier on such an atom counts as staying at the defect, but the place given and the model of the images don't follow it there. With the passivant: In HSE06's charge +1 one of the stack's own H atoms has left its bond (Si112–H119), which makes another defect. Its energy and levels include that reaction.", "HSE06": 6.94, "HISS": 7.16, "r²SCAN": 7.26}, {"member": "H and OH", "HSE06": 5.8, "HISS": 6.0, "r²SCAN": 6.06}, {"member": "N", "note": "At mid-gap HSE06 has the charge 0 when bare, and −1 with the passivant.", "HSE06": 5.21, "HISS": 5.11, "r²SCAN": 5.47}, {"member": "NH", "HSE06": 5.24, "HISS": 5.38, "r²SCAN": 5.38}, {"member": "O", "HSE06": 7.27, "HISS": 7.46, "r²SCAN": 7.56}, {"member": "OH", "note": "At mid-gap HSE06 has the charge 0 when bare, and +1 with the passivant. With the passivant: In HSE06's charge 0 the defect's rebonding has left Si112 short of a bond, about 4 Å away and 0.9 Å into the Si from interface 1, Si(001) under Si₄O₅N₂. In charge 0 an unpaired electron is centred there. A carrier on such an atom counts as staying at the defect, but the place given and the model of the images don't follow it there. With the passivant: In HSE06's charge 0 and −1 one of the stack's own H atoms has left its bond (Si112–H119), which makes another defect. Its energy and levels include that reaction.", "HSE06": 3.84, "HISS": 4.06, "r²SCAN": 3.92}, {"member": "S", "HSE06": 3.53, "HISS": 3.57, "r²SCAN": 3.74}], "agreement": {"margin": 0.05, "all methods": {"on_each_member's_sign": {"agree": 13, "disagree": 0}, "on_each_pair's_order": {"agree": 75, "disagree": 2, "too_close_to_tell": 1}}, "HISS against HSE06": {"on_each_member's_sign": {"agree": 13, "disagree": 0}, "on_each_pair's_order": {"agree": 75, "disagree": 0, "too_close_to_tell": 3}, "mean_difference": 0.132, "mean_absolute_difference_as_percent_of_the_mean_size": 3.0, "mean_absolute_difference_in_changes_between_members_as_percent_of_their_mean_size": 4.9}, "r²SCAN against HSE06": {"on_each_member's_sign": {"agree": 13, "disagree": 0}, "on_each_pair's_order": {"agree": 76, "disagree": 1, "too_close_to_tell": 1}, "mean_difference": 0.223, "mean_absolute_difference_as_percent_of_the_mean_size": 4.7, "mean_absolute_difference_in_changes_between_members_as_percent_of_their_mean_size": 6.1}}}, {"quantity": "the energy that passivation takes up, in eV, with atoms exchanged with their elements and the Fermi level at mid-gap in Si", "methods_and_checks": ["Plane-wave PAW DFT, with waves that fade out about a cutoff of 510 eV and end at 561, the one k-point (¼, ¼, ¼) and 0.01 eV of Gaussian smearing. The meta-GGA r²SCAN and the screened hybrid HSE06 each relaxed all the atoms, at a fixed lattice. The learned potential PET-MAD proposed the forms. Each defect is in its lowest held charge, and a group such as OH is whole unless a note says otherwise. A layer's band edges are calculated apart, in the same functional on a k-mesh, and lined up by the potential at its inner atoms. They are the bulk material's, and lack a thin layer's confinement, though a monolayer's are those of the lone sheet. A crystal's have r²SCAN's shift from spin–orbit coupling, which nothing else has, and a glass's lie in the tails of its bands. Against 10 measured activation energies of H₂'s reaction with dangling bonds and of the H's loss, with zero-point terms, HSE06 was 0.35 eV off on average (16% of their size). That missed our marks, but beat predicting no change between like cases. The others' mean misses were: HISS 0.36 eV (17%), r²SCAN 0.39 eV (18%). At the Si and Ge of a channel, its barriers counted from H₂ in the gas were on average 0.33 eV too low (21%), and its energies to free an H atom 0.48 eV too high (18%). Some of the measured barriers count from H₂ dissolved in the oxide, which could move that first error by 0.1 eV (6%) either way. Those are all in Si, SiGe, SiC or SiO₂, and no other material's, passivant's or step's energy was checked. r²SCAN's anharmonic X–H stretches were on average 2.6% from 12 measured ones, some of them on free surfaces. That failed our check, as it did no better between like cases than predicting no change. Against 10 measured levels of dangling bonds at Si and SiC under SiO₂, HSE06 was 0.58 eV off on average (28% of the gap). That failed our check, as it did no better between like cases than predicting no change. On Si its +1/0 levels were on average 0.31 eV too low (28%), and its 0/−1 levels 0.13 eV too high (12%). On SiC those of a C adatom over a second-layer C, which may not be the measured centre, were 2.01 eV too high (62%). Against 46 measured levels of main-group defects in bulk crystals, placed in the middle of such stacks' channels, HSE06 gave a value for 43, and was 0.13 eV off on average (7% of the gap). That missed our marks, but beat predicting no change between like cases. Against 24 measured levels of transition metals placed likewise, HSE06 was 0.18 eV off on average (13% of the gap). That passed our check. Against 9 measured levels in insulators, which are less surely assigned, HSE06 gave a value for 7, and was 0.54 eV off on average (8% of the insulator's calculated gap), mostly too low. That missed our marks, but beat predicting no change between like cases. Against 36 measured valence offsets at insulators, HSE06 was 0.73 eV off on average (36% of their size), mostly too low. That missed our marks, but beat predicting no change between like cases. HSE06's isotropic hyperfine couplings were a median of 22% from 9 measured ones. That missed our marks, but beat predicting no change between like cases."], "members": [{"member": "2 F", "HSE06": -7.55, "HISS": -8.09, "r²SCAN": -7.85}, {"member": "2 H", "note": "With the passivant: In HSE06's charge +1 the defect's rebonding has left Si112 short of a bond, about 4 Å away and 0.9 Å into the Si from interface 1, Si(001) under Si₄O₅N₂. In charge +1 an unpaired electron is centred there. A carrier on such an atom counts as staying at the defect, but the place given and the model of the images don't follow it there. With the passivant: In HSE06's charge +1 one of the stack's own H atoms has left its bond (Si112–H119), which makes another defect. Its energy and levels include that reaction.", "HSE06": -0.03, "HISS": -0.18, "r²SCAN": -0.06}, {"member": "Cl", "note": "At mid-gap HSE06 has the charge 0 when bare, and +1 with the passivant. In HSE06's charge −1 the passivant is beyond a covalent bond's length from every atom of the stack. In HSE06's charge 0 the named bond is still whole, and another has broken. With the passivant: In HSE06's charge 0 the defect's rebonding has left Si100 short of a bond, about 4 Å away and 2.3 Å into the Si from interface 1, Si(001) under Si₄O₅N₂. In charge 0 an unpaired electron is centred there. A carrier on such an atom counts as staying at the defect, but the place given and the model of the images don't follow it there. ", "HSE06": -0.54, "HISS": -0.72, "r²SCAN": -0.82}, {"member": "F", "note": "At mid-gap HSE06 has the charge 0 when bare, and +1 with the passivant. With the passivant: In HSE06's charge 0 and −1 one of the stack's own H atoms has left its bond (Si112–H119), which makes another defect. Its energy and levels include that reaction.", "HSE06": -3.57, "HISS": -3.88, "r²SCAN": -3.68}, {"member": "H", "note": "At mid-gap HSE06 has the charge 0 when bare, and +1 with the passivant. In HSE06's charge +1 the passivant has left the defect's own atoms, and bonds to N131. With the passivant: In charge +1 the atoms ended in different forms in HSE06 and r²SCAN, so part of their difference is one of structure. With the passivant: In HSE06's charge 0 and −1 one of the stack's own H atoms has left its bond (Si112–H119), which makes another defect. Its energy and levels include that reaction.", "HSE06": 0.3, "HISS": 0.28, "r²SCAN": 0.45}, {"member": "H and Cl", "note": "In HSE06's charge 0 the named bond is still whole, and another has broken. With the passivant: In HSE06's charge −1 the defect's rebonding has left Si112 short of a bond, about 4 Å away and 0.9 Å into the Si from interface 1, Si(001) under Si₄O₅N₂. In charge −1 an unpaired electron is centred there. A carrier on such an atom counts as staying at the defect, but the place given and the model of the images don't follow it there. With the passivant: In HSE06's charge −1 and −2 one of the stack's own H atoms has left its bond (Si112–H119), which makes another defect. Its energy and levels include that reaction.", "HSE06": -1.07, "HISS": -1.27, "r²SCAN": -1.33}, {"member": "H and F", "note": "With the passivant: In HSE06's charge +1 the defect's rebonding has left Si112 short of a bond, about 4 Å away and 0.9 Å into the Si from interface 1, Si(001) under Si₄O₅N₂. In charge +1 an unpaired electron is centred there. A carrier on such an atom counts as staying at the defect, but the place given and the model of the images don't follow it there. With the passivant: In HSE06's charge +1 one of the stack's own H atoms has left its bond (Si112–H119), which makes another defect. Its energy and levels include that reaction.", "HSE06": -3.9, "HISS": -4.25, "r²SCAN": -4.07}, {"member": "H and OH", "HSE06": -3.14, "HISS": -3.51, "r²SCAN": -3.27}, {"member": "N", "note": "At mid-gap HSE06 has the charge 0 when bare, and −1 with the passivant.", "HSE06": -0.31, "HISS": -0.42, "r²SCAN": -0.68}, {"member": "NH", "HSE06": -1.77, "HISS": -2.08, "r²SCAN": -1.92}, {"member": "O", "HSE06": -4.55, "HISS": -4.93, "r²SCAN": -4.74}, {"member": "OH", "note": "At mid-gap HSE06 has the charge 0 when bare, and +1 with the passivant. With the passivant: In HSE06's charge 0 the defect's rebonding has left Si112 short of a bond, about 4 Å away and 0.9 Å into the Si from interface 1, Si(001) under Si₄O₅N₂. In charge 0 an unpaired electron is centred there. A carrier on such an atom counts as staying at the defect, but the place given and the model of the images don't follow it there. With the passivant: In HSE06's charge 0 and −1 one of the stack's own H atoms has left its bond (Si112–H119), which makes another defect. Its energy and levels include that reaction.", "HSE06": -3.45, "HISS": -3.83, "r²SCAN": -3.47}, {"member": "S", "HSE06": -0.68, "HISS": -0.88, "r²SCAN": -0.79}], "agreement": {"margin": 0.05, "all methods": {"on_each_member's_sign": {"agree": 12, "disagree": 0, "too_close_to_tell": 1}, "on_each_pair's_order": {"agree": 76, "disagree": 0, "too_close_to_tell": 2}}, "HISS against HSE06": {"on_each_member's_sign": {"agree": 12, "disagree": 0, "too_close_to_tell": 1}, "on_each_pair's_order": {"agree": 77, "disagree": 0, "too_close_to_tell": 1}, "mean_difference": -0.269, "mean_absolute_difference_as_percent_of_the_mean_size": 11.3, "mean_absolute_difference_in_changes_between_members_as_percent_of_their_mean_size": 6.3}, "r²SCAN against HSE06": {"on_each_member's_sign": {"agree": 12, "disagree": 0, "too_close_to_tell": 1}, "on_each_pair's_order": {"agree": 77, "disagree": 0, "too_close_to_tell": 1}, "mean_difference": -0.152, "mean_absolute_difference_as_percent_of_the_mean_size": 7.4, "mean_absolute_difference_in_changes_between_members_as_percent_of_their_mean_size": 6.1}}}, {"quantity": "the level +2/+1 with the passivant, in eV over the valence edge of Si", "methods_and_checks": ["Plane-wave PAW DFT, with waves that fade out about a cutoff of 510 eV and end at 561, the one k-point (¼, ¼, ¼) and 0.01 eV of Gaussian smearing. The meta-GGA r²SCAN and the screened hybrid HSE06 each relaxed all the atoms, at a fixed lattice. The learned potential PET-MAD proposed the forms. Each defect is in its lowest held charge, and a group such as OH is whole unless a note says otherwise. A layer's band edges are calculated apart, in the same functional on a k-mesh, and lined up by the potential at its inner atoms. They are the bulk material's, and lack a thin layer's confinement, though a monolayer's are those of the lone sheet. A crystal's have r²SCAN's shift from spin–orbit coupling, which nothing else has, and a glass's lie in the tails of its bands. Against 10 measured activation energies of H₂'s reaction with dangling bonds and of the H's loss, with zero-point terms, HSE06 was 0.35 eV off on average (16% of their size). That missed our marks, but beat predicting no change between like cases. The others' mean misses were: HISS 0.36 eV (17%), r²SCAN 0.39 eV (18%). At the Si and Ge of a channel, its barriers counted from H₂ in the gas were on average 0.33 eV too low (21%), and its energies to free an H atom 0.48 eV too high (18%). Some of the measured barriers count from H₂ dissolved in the oxide, which could move that first error by 0.1 eV (6%) either way. Those are all in Si, SiGe, SiC or SiO₂, and no other material's, passivant's or step's energy was checked. r²SCAN's anharmonic X–H stretches were on average 2.6% from 12 measured ones, some of them on free surfaces. That failed our check, as it did no better between like cases than predicting no change. Against 10 measured levels of dangling bonds at Si and SiC under SiO₂, HSE06 was 0.58 eV off on average (28% of the gap). That failed our check, as it did no better between like cases than predicting no change. On Si its +1/0 levels were on average 0.31 eV too low (28%), and its 0/−1 levels 0.13 eV too high (12%). On SiC those of a C adatom over a second-layer C, which may not be the measured centre, were 2.01 eV too high (62%). Against 46 measured levels of main-group defects in bulk crystals, placed in the middle of such stacks' channels, HSE06 gave a value for 43, and was 0.13 eV off on average (7% of the gap). That missed our marks, but beat predicting no change between like cases. Against 24 measured levels of transition metals placed likewise, HSE06 was 0.18 eV off on average (13% of the gap). That passed our check. Against 9 measured levels in insulators, which are less surely assigned, HSE06 gave a value for 7, and was 0.54 eV off on average (8% of the insulator's calculated gap), mostly too low. That missed our marks, but beat predicting no change between like cases. Against 36 measured valence offsets at insulators, HSE06 was 0.73 eV off on average (36% of their size), mostly too low. That missed our marks, but beat predicting no change between like cases. HSE06's isotropic hyperfine couplings were a median of 22% from 9 measured ones. That missed our marks, but beat predicting no change between like cases."], "members": [{"member": "2 H", "note": "In HSE06 these two charges are never the lowest together. With the passivant: In HSE06's charge +1 the defect's rebonding has left Si112 short of a bond, about 4 Å away and 0.9 Å into the Si from interface 1, Si(001) under Si₄O₅N₂. In charge +1 an unpaired electron is centred there. A carrier on such an atom counts as staying at the defect, but the place given and the model of the images don't follow it there. With the passivant: In HSE06's charge +1 one of the stack's own H atoms has left its bond (Si112–H119), which makes another defect. Its energy and levels include that reaction.", "HSE06": 0.59, "HISS": 0.72, "TASK": 0.33, "r²SCAN": 0.31}, {"member": "H and F", "note": "In HSE06 these two charges are never the lowest together. With the passivant: In HSE06's charge +1 the defect's rebonding has left Si112 short of a bond, about 4 Å away and 0.9 Å into the Si from interface 1, Si(001) under Si₄O₅N₂. In charge +1 an unpaired electron is centred there. A carrier on such an atom counts as staying at the defect, but the place given and the model of the images don't follow it there. With the passivant: In HSE06's charge +1 one of the stack's own H atoms has left its bond (Si112–H119), which makes another defect. Its energy and levels include that reaction.", "HSE06": 0.66, "HISS": 0.82, "TASK": 0.39, "r²SCAN": 0.37}], "agreement": {"margin": 0.05, "HISS against HSE06": {"on_each_member's_sign": {"agree": 2, "disagree": 0}, "on_each_pair's_order": {"agree": 1, "disagree": 0}, "mean_difference": 0.145, "mean_absolute_difference_as_percent_of_the_mean_size": 23.2, "mean_absolute_difference_in_changes_between_members_as_percent_of_their_mean_size": 42.9}, "TASK against HSE06": {"on_each_member's_sign": {"agree": 2, "disagree": 0}, "on_each_pair's_order": {"agree": 1, "disagree": 0}, "mean_difference": -0.265, "mean_absolute_difference_as_percent_of_the_mean_size": 42.4, "mean_absolute_difference_in_changes_between_members_as_percent_of_their_mean_size": 14.3}, "r²SCAN against HSE06": {"on_each_member's_sign": {"agree": 2, "disagree": 0}, "on_each_pair's_order": {"agree": 1, "disagree": 0}, "mean_difference": -0.285, "mean_absolute_difference_as_percent_of_the_mean_size": 45.6, "mean_absolute_difference_in_changes_between_members_as_percent_of_their_mean_size": 14.3}}}, {"quantity": "the level +2/0 with the passivant, in eV over the valence edge of Si", "methods_and_checks": ["Plane-wave PAW DFT, with waves that fade out about a cutoff of 510 eV and end at 561, the one k-point (¼, ¼, ¼) and 0.01 eV of Gaussian smearing. The meta-GGA r²SCAN and the screened hybrid HSE06 each relaxed all the atoms, at a fixed lattice. The learned potential PET-MAD proposed the forms. Each defect is in its lowest held charge, and a group such as OH is whole unless a note says otherwise. A layer's band edges are calculated apart, in the same functional on a k-mesh, and lined up by the potential at its inner atoms. They are the bulk material's, and lack a thin layer's confinement, though a monolayer's are those of the lone sheet. A crystal's have r²SCAN's shift from spin–orbit coupling, which nothing else has, and a glass's lie in the tails of its bands. Against 10 measured activation energies of H₂'s reaction with dangling bonds and of the H's loss, with zero-point terms, HSE06 was 0.35 eV off on average (16% of their size). That missed our marks, but beat predicting no change between like cases. The others' mean misses were: HISS 0.36 eV (17%), r²SCAN 0.39 eV (18%). At the Si and Ge of a channel, its barriers counted from H₂ in the gas were on average 0.33 eV too low (21%), and its energies to free an H atom 0.48 eV too high (18%). Some of the measured barriers count from H₂ dissolved in the oxide, which could move that first error by 0.1 eV (6%) either way. Those are all in Si, SiGe, SiC or SiO₂, and no other material's, passivant's or step's energy was checked. r²SCAN's anharmonic X–H stretches were on average 2.6% from 12 measured ones, some of them on free surfaces. That failed our check, as it did no better between like cases than predicting no change. Against 10 measured levels of dangling bonds at Si and SiC under SiO₂, HSE06 was 0.58 eV off on average (28% of the gap). That failed our check, as it did no better between like cases than predicting no change. On Si its +1/0 levels were on average 0.31 eV too low (28%), and its 0/−1 levels 0.13 eV too high (12%). On SiC those of a C adatom over a second-layer C, which may not be the measured centre, were 2.01 eV too high (62%). Against 46 measured levels of main-group defects in bulk crystals, placed in the middle of such stacks' channels, HSE06 gave a value for 43, and was 0.13 eV off on average (7% of the gap). That missed our marks, but beat predicting no change between like cases. Against 24 measured levels of transition metals placed likewise, HSE06 was 0.18 eV off on average (13% of the gap). That passed our check. Against 9 measured levels in insulators, which are less surely assigned, HSE06 gave a value for 7, and was 0.54 eV off on average (8% of the insulator's calculated gap), mostly too low. That missed our marks, but beat predicting no change between like cases. Against 36 measured valence offsets at insulators, HSE06 was 0.73 eV off on average (36% of their size), mostly too low. That missed our marks, but beat predicting no change between like cases. HSE06's isotropic hyperfine couplings were a median of 22% from 9 measured ones. That missed our marks, but beat predicting no change between like cases."], "members": [{"member": "2 H", "note": "With the passivant: In HSE06's charge +1 the defect's rebonding has left Si112 short of a bond, about 4 Å away and 0.9 Å into the Si from interface 1, Si(001) under Si₄O₅N₂. In charge +1 an unpaired electron is centred there. A carrier on such an atom counts as staying at the defect, but the place given and the model of the images don't follow it there. With the passivant: In HSE06's charge +1 one of the stack's own H atoms has left its bond (Si112–H119), which makes another defect. Its energy and levels include that reaction.", "HSE06": 0.01, "HISS": 0.12, "TASK": -0.45, "r²SCAN": -0.25}, {"member": "H and F", "note": "With the passivant: In HSE06's charge +1 the defect's rebonding has left Si112 short of a bond, about 4 Å away and 0.9 Å into the Si from interface 1, Si(001) under Si₄O₅N₂. In charge +1 an unpaired electron is centred there. A carrier on such an atom counts as staying at the defect, but the place given and the model of the images don't follow it there. With the passivant: In HSE06's charge +1 one of the stack's own H atoms has left its bond (Si112–H119), which makes another defect. Its energy and levels include that reaction.", "HSE06": 0.05, "HISS": 0.17, "TASK": -0.4, "r²SCAN": -0.21}], "agreement": {"margin": 0.05, "HISS against HSE06": {"on_each_member's_sign": {"agree": 0, "disagree": 0, "too_close_to_tell": 2}, "on_each_pair's_order": {"agree": 0, "disagree": 0, "too_close_to_tell": 1}, "mean_difference": 0.115, "mean_absolute_difference_as_percent_of_the_mean_size": null, "mean_absolute_difference_in_changes_between_members_as_percent_of_their_mean_size": null}, "TASK against HSE06": {"on_each_member's_sign": {"agree": 0, "disagree": 0, "too_close_to_tell": 2}, "on_each_pair's_order": {"agree": 0, "disagree": 0, "too_close_to_tell": 1}, "mean_difference": -0.455, "mean_absolute_difference_as_percent_of_the_mean_size": null, "mean_absolute_difference_in_changes_between_members_as_percent_of_their_mean_size": null}, "r²SCAN against HSE06": {"on_each_member's_sign": {"agree": 0, "disagree": 0, "too_close_to_tell": 2}, "on_each_pair's_order": {"agree": 0, "disagree": 0, "too_close_to_tell": 1}, "mean_difference": -0.26, "mean_absolute_difference_as_percent_of_the_mean_size": null, "mean_absolute_difference_in_changes_between_members_as_percent_of_their_mean_size": null}}}, {"quantity": "the level +1/0 with the passivant, in eV over the valence edge of Si", "methods_and_checks": ["Plane-wave PAW DFT, with waves that fade out about a cutoff of 510 eV and end at 561, the one k-point (¼, ¼, ¼) and 0.01 eV of Gaussian smearing. The meta-GGA r²SCAN and the screened hybrid HSE06 each relaxed all the atoms, at a fixed lattice. The learned potential PET-MAD proposed the forms. Each defect is in its lowest held charge, and a group such as OH is whole unless a note says otherwise. A layer's band edges are calculated apart, in the same functional on a k-mesh, and lined up by the potential at its inner atoms. They are the bulk material's, and lack a thin layer's confinement, though a monolayer's are those of the lone sheet. A crystal's have r²SCAN's shift from spin–orbit coupling, which nothing else has, and a glass's lie in the tails of its bands. Against 10 measured activation energies of H₂'s reaction with dangling bonds and of the H's loss, with zero-point terms, HSE06 was 0.35 eV off on average (16% of their size). That missed our marks, but beat predicting no change between like cases. The others' mean misses were: HISS 0.36 eV (17%), r²SCAN 0.39 eV (18%). At the Si and Ge of a channel, its barriers counted from H₂ in the gas were on average 0.33 eV too low (21%), and its energies to free an H atom 0.48 eV too high (18%). Some of the measured barriers count from H₂ dissolved in the oxide, which could move that first error by 0.1 eV (6%) either way. Those are all in Si, SiGe, SiC or SiO₂, and no other material's, passivant's or step's energy was checked. r²SCAN's anharmonic X–H stretches were on average 2.6% from 12 measured ones, some of them on free surfaces. That failed our check, as it did no better between like cases than predicting no change. Against 10 measured levels of dangling bonds at Si and SiC under SiO₂, HSE06 was 0.58 eV off on average (28% of the gap). That failed our check, as it did no better between like cases than predicting no change. On Si its +1/0 levels were on average 0.31 eV too low (28%), and its 0/−1 levels 0.13 eV too high (12%). On SiC those of a C adatom over a second-layer C, which may not be the measured centre, were 2.01 eV too high (62%). Against 46 measured levels of main-group defects in bulk crystals, placed in the middle of such stacks' channels, HSE06 gave a value for 43, and was 0.13 eV off on average (7% of the gap). That missed our marks, but beat predicting no change between like cases. Against 24 measured levels of transition metals placed likewise, HSE06 was 0.18 eV off on average (13% of the gap). That passed our check. Against 9 measured levels in insulators, which are less surely assigned, HSE06 gave a value for 7, and was 0.54 eV off on average (8% of the insulator's calculated gap), mostly too low. That missed our marks, but beat predicting no change between like cases. Against 36 measured valence offsets at insulators, HSE06 was 0.73 eV off on average (36% of their size), mostly too low. That missed our marks, but beat predicting no change between like cases. HSE06's isotropic hyperfine couplings were a median of 22% from 9 measured ones. That missed our marks, but beat predicting no change between like cases."], "members": [{"member": "2 H", "note": "In HSE06 these two charges are never the lowest together. With the passivant: In HSE06's charge +1 the defect's rebonding has left Si112 short of a bond, about 4 Å away and 0.9 Å into the Si from interface 1, Si(001) under Si₄O₅N₂. In charge +1 an unpaired electron is centred there. A carrier on such an atom counts as staying at the defect, but the place given and the model of the images don't follow it there. With the passivant: In HSE06's charge +1 one of the stack's own H atoms has left its bond (Si112–H119), which makes another defect. Its energy and levels include that reaction.", "HSE06": -0.57, "HISS": -0.48, "TASK": -1.23, "r²SCAN": -0.82}, {"member": "Cl", "note": "In HSE06 these two charges are never the lowest together. In HSE06's charge −1 the passivant is beyond a covalent bond's length from every atom of the stack. In HSE06's charge 0 the named bond is still whole, and another has broken. With the passivant: In HSE06's charge 0 the defect's rebonding has left Si100 short of a bond, about 4 Å away and 2.3 Å into the Si from interface 1, Si(001) under Si₄O₅N₂. In charge 0 an unpaired electron is centred there. A carrier on such an atom counts as staying at the defect, but the place given and the model of the images don't follow it there. ", "HSE06": 1.0, "HISS": 1.22, "TASK": 0.4, "r²SCAN": 0.65}, {"member": "F", "note": "With the passivant: In HSE06's charge 0 and −1 one of the stack's own H atoms has left its bond (Si112–H119), which makes another defect. Its energy and levels include that reaction.", "HSE06": 1.05, "HISS": 1.24, "TASK": 0.78, "r²SCAN": 0.74}, {"member": "H", "note": "In HSE06's charge +1 the passivant has left the defect's own atoms, and bonds to N131. With the passivant: In charge +1 the atoms ended in different forms in HSE06 and r²SCAN, so part of their difference is one of structure. With the passivant: In HSE06's charge 0 and −1 one of the stack's own H atoms has left its bond (Si112–H119), which makes another defect. Its energy and levels include that reaction.", "HSE06": 1.09, "HISS": 1.18, "TASK": 0.53, "r²SCAN": 0.66}, {"member": "H and F", "note": "In HSE06 these two charges are never the lowest together. With the passivant: In HSE06's charge +1 the defect's rebonding has left Si112 short of a bond, about 4 Å away and 0.9 Å into the Si from interface 1, Si(001) under Si₄O₅N₂. In charge +1 an unpaired electron is centred there. A carrier on such an atom counts as staying at the defect, but the place given and the model of the images don't follow it there. With the passivant: In HSE06's charge +1 one of the stack's own H atoms has left its bond (Si112–H119), which makes another defect. Its energy and levels include that reaction.", "HSE06": -0.56, "HISS": -0.47, "TASK": -1.19, "r²SCAN": -0.8}, {"member": "OH", "note": "In HSE06 these two charges are never the lowest together. With the passivant: In HSE06's charge 0 the defect's rebonding has left Si112 short of a bond, about 4 Å away and 0.9 Å into the Si from interface 1, Si(001) under Si₄O₅N₂. In charge 0 an unpaired electron is centred there. A carrier on such an atom counts as staying at the defect, but the place given and the model of the images don't follow it there. With the passivant: In HSE06's charge 0 and −1 one of the stack's own H atoms has left its bond (Si112–H119), which makes another defect. Its energy and levels include that reaction.", "HSE06": 1.67, "HISS": 1.92, "TASK": 1.36, "r²SCAN": 1.31}], "agreement": {"margin": 0.05, "HISS against HSE06": {"on_each_member's_sign": {"agree": 6, "disagree": 0}, "on_each_pair's_order": {"agree": 11, "disagree": 0, "too_close_to_tell": 4}, "mean_difference": 0.155, "mean_absolute_difference_as_percent_of_the_mean_size": 15.7, "mean_absolute_difference_in_changes_between_members_as_percent_of_their_mean_size": 8.0}, "TASK against HSE06": {"on_each_member's_sign": {"agree": 6, "disagree": 0}, "on_each_pair's_order": {"agree": 12, "disagree": 0, "too_close_to_tell": 3}, "mean_difference": -0.505, "mean_absolute_difference_as_percent_of_the_mean_size": 51.0, "mean_absolute_difference_in_changes_between_members_as_percent_of_their_mean_size": 18.2}, "r²SCAN against HSE06": {"on_each_member's_sign": {"agree": 6, "disagree": 0}, "on_each_pair's_order": {"agree": 11, "disagree": 0, "too_close_to_tell": 4}, "mean_difference": -0.323, "mean_absolute_difference_as_percent_of_the_mean_size": 32.7, "mean_absolute_difference_in_changes_between_members_as_percent_of_their_mean_size": 8.1}}}, {"quantity": "the level +1/−1 with the passivant, in eV over the valence edge of Si", "methods_and_checks": ["Plane-wave PAW DFT, with waves that fade out about a cutoff of 510 eV and end at 561, the one k-point (¼, ¼, ¼) and 0.01 eV of Gaussian smearing. The meta-GGA r²SCAN and the screened hybrid HSE06 each relaxed all the atoms, at a fixed lattice. The learned potential PET-MAD proposed the forms. Each defect is in its lowest held charge, and a group such as OH is whole unless a note says otherwise. A layer's band edges are calculated apart, in the same functional on a k-mesh, and lined up by the potential at its inner atoms. They are the bulk material's, and lack a thin layer's confinement, though a monolayer's are those of the lone sheet. A crystal's have r²SCAN's shift from spin–orbit coupling, which nothing else has, and a glass's lie in the tails of its bands. Against 10 measured activation energies of H₂'s reaction with dangling bonds and of the H's loss, with zero-point terms, HSE06 was 0.35 eV off on average (16% of their size). That missed our marks, but beat predicting no change between like cases. The others' mean misses were: HISS 0.36 eV (17%), r²SCAN 0.39 eV (18%). At the Si and Ge of a channel, its barriers counted from H₂ in the gas were on average 0.33 eV too low (21%), and its energies to free an H atom 0.48 eV too high (18%). Some of the measured barriers count from H₂ dissolved in the oxide, which could move that first error by 0.1 eV (6%) either way. Those are all in Si, SiGe, SiC or SiO₂, and no other material's, passivant's or step's energy was checked. r²SCAN's anharmonic X–H stretches were on average 2.6% from 12 measured ones, some of them on free surfaces. That failed our check, as it did no better between like cases than predicting no change. Against 10 measured levels of dangling bonds at Si and SiC under SiO₂, HSE06 was 0.58 eV off on average (28% of the gap). That failed our check, as it did no better between like cases than predicting no change. On Si its +1/0 levels were on average 0.31 eV too low (28%), and its 0/−1 levels 0.13 eV too high (12%). On SiC those of a C adatom over a second-layer C, which may not be the measured centre, were 2.01 eV too high (62%). Against 46 measured levels of main-group defects in bulk crystals, placed in the middle of such stacks' channels, HSE06 gave a value for 43, and was 0.13 eV off on average (7% of the gap). That missed our marks, but beat predicting no change between like cases. Against 24 measured levels of transition metals placed likewise, HSE06 was 0.18 eV off on average (13% of the gap). That passed our check. Against 9 measured levels in insulators, which are less surely assigned, HSE06 gave a value for 7, and was 0.54 eV off on average (8% of the insulator's calculated gap), mostly too low. That missed our marks, but beat predicting no change between like cases. Against 36 measured valence offsets at insulators, HSE06 was 0.73 eV off on average (36% of their size), mostly too low. That missed our marks, but beat predicting no change between like cases. HSE06's isotropic hyperfine couplings were a median of 22% from 9 measured ones. That missed our marks, but beat predicting no change between like cases."], "members": [{"member": "Cl", "note": "In HSE06's charge −1 the passivant is beyond a covalent bond's length from every atom of the stack. In HSE06's charge 0 the named bond is still whole, and another has broken. With the passivant: In HSE06's charge 0 the defect's rebonding has left Si100 short of a bond, about 4 Å away and 2.3 Å into the Si from interface 1, Si(001) under Si₄O₅N₂. In charge 0 an unpaired electron is centred there. A carrier on such an atom counts as staying at the defect, but the place given and the model of the images don't follow it there. ", "HSE06": 0.61, "HISS": 0.84, "TASK": 0.18, "r²SCAN": 0.32}, {"member": "OH", "note": "With the passivant: In HSE06's charge 0 the defect's rebonding has left Si112 short of a bond, about 4 Å away and 0.9 Å into the Si from interface 1, Si(001) under Si₄O₅N₂. In charge 0 an unpaired electron is centred there. A carrier on such an atom counts as staying at the defect, but the place given and the model of the images don't follow it there. With the passivant: In HSE06's charge 0 and −1 one of the stack's own H atoms has left its bond (Si112–H119), which makes another defect. Its energy and levels include that reaction.", "HSE06": 0.96, "HISS": 1.22, "TASK": 0.66, "r²SCAN": 0.66}], "agreement": {"margin": 0.05, "HISS against HSE06": {"on_each_member's_sign": {"agree": 2, "disagree": 0}, "on_each_pair's_order": {"agree": 1, "disagree": 0}, "mean_difference": 0.245, "mean_absolute_difference_as_percent_of_the_mean_size": 31.2, "mean_absolute_difference_in_changes_between_members_as_percent_of_their_mean_size": 8.6}, "TASK against HSE06": {"on_each_member's_sign": {"agree": 2, "disagree": 0}, "on_each_pair's_order": {"agree": 1, "disagree": 0}, "mean_difference": -0.365, "mean_absolute_difference_as_percent_of_the_mean_size": 46.5, "mean_absolute_difference_in_changes_between_members_as_percent_of_their_mean_size": 37.1}, "r²SCAN against HSE06": {"on_each_member's_sign": {"agree": 2, "disagree": 0}, "on_each_pair's_order": {"agree": 1, "disagree": 0}, "mean_difference": -0.295, "mean_absolute_difference_as_percent_of_the_mean_size": 37.6, "mean_absolute_difference_in_changes_between_members_as_percent_of_their_mean_size": 2.9}}}, {"quantity": "the level 0/−1 with the passivant, in eV over the valence edge of Si", "methods_and_checks": ["Plane-wave PAW DFT, with waves that fade out about a cutoff of 510 eV and end at 561, the one k-point (¼, ¼, ¼) and 0.01 eV of Gaussian smearing. The meta-GGA r²SCAN and the screened hybrid HSE06 each relaxed all the atoms, at a fixed lattice. The learned potential PET-MAD proposed the forms. Each defect is in its lowest held charge, and a group such as OH is whole unless a note says otherwise. A layer's band edges are calculated apart, in the same functional on a k-mesh, and lined up by the potential at its inner atoms. They are the bulk material's, and lack a thin layer's confinement, though a monolayer's are those of the lone sheet. A crystal's have r²SCAN's shift from spin–orbit coupling, which nothing else has, and a glass's lie in the tails of its bands. Against 10 measured activation energies of H₂'s reaction with dangling bonds and of the H's loss, with zero-point terms, HSE06 was 0.35 eV off on average (16% of their size). That missed our marks, but beat predicting no change between like cases. The others' mean misses were: HISS 0.36 eV (17%), r²SCAN 0.39 eV (18%). At the Si and Ge of a channel, its barriers counted from H₂ in the gas were on average 0.33 eV too low (21%), and its energies to free an H atom 0.48 eV too high (18%). Some of the measured barriers count from H₂ dissolved in the oxide, which could move that first error by 0.1 eV (6%) either way. Those are all in Si, SiGe, SiC or SiO₂, and no other material's, passivant's or step's energy was checked. r²SCAN's anharmonic X–H stretches were on average 2.6% from 12 measured ones, some of them on free surfaces. That failed our check, as it did no better between like cases than predicting no change. Against 10 measured levels of dangling bonds at Si and SiC under SiO₂, HSE06 was 0.58 eV off on average (28% of the gap). That failed our check, as it did no better between like cases than predicting no change. On Si its +1/0 levels were on average 0.31 eV too low (28%), and its 0/−1 levels 0.13 eV too high (12%). On SiC those of a C adatom over a second-layer C, which may not be the measured centre, were 2.01 eV too high (62%). Against 46 measured levels of main-group defects in bulk crystals, placed in the middle of such stacks' channels, HSE06 gave a value for 43, and was 0.13 eV off on average (7% of the gap). That missed our marks, but beat predicting no change between like cases. Against 24 measured levels of transition metals placed likewise, HSE06 was 0.18 eV off on average (13% of the gap). That passed our check. Against 9 measured levels in insulators, which are less surely assigned, HSE06 gave a value for 7, and was 0.54 eV off on average (8% of the insulator's calculated gap), mostly too low. That missed our marks, but beat predicting no change between like cases. Against 36 measured valence offsets at insulators, HSE06 was 0.73 eV off on average (36% of their size), mostly too low. That missed our marks, but beat predicting no change between like cases. HSE06's isotropic hyperfine couplings were a median of 22% from 9 measured ones. That missed our marks, but beat predicting no change between like cases."], "members": [{"member": "Cl", "note": "In HSE06 these two charges are never the lowest together. In HSE06's charge −1 the passivant is beyond a covalent bond's length from every atom of the stack. In HSE06's charge 0 the named bond is still whole, and another has broken. With the passivant: In HSE06's charge 0 the defect's rebonding has left Si100 short of a bond, about 4 Å away and 2.3 Å into the Si from interface 1, Si(001) under Si₄O₅N₂. In charge 0 an unpaired electron is centred there. A carrier on such an atom counts as staying at the defect, but the place given and the model of the images don't follow it there. ", "HSE06": 0.22, "HISS": 0.47, "TASK": -0.04, "r²SCAN": -0.01}, {"member": "F", "note": "With the passivant: In HSE06's charge 0 and −1 one of the stack's own H atoms has left its bond (Si112–H119), which makes another defect. Its energy and levels include that reaction.", "HSE06": 1.06, "HISS": 1.4, "TASK": 0.76, "r²SCAN": 0.83}, {"member": "H", "note": "In HSE06's charge +1 the passivant has left the defect's own atoms, and bonds to N131. With the passivant: In charge +1 the atoms ended in different forms in HSE06 and r²SCAN, so part of their difference is one of structure. With the passivant: In HSE06's charge 0 and −1 one of the stack's own H atoms has left its bond (Si112–H119), which makes another defect. Its energy and levels include that reaction.", "HSE06": 1.24, "HISS": 1.62, "TASK": 1.03, "r²SCAN": 1.0}, {"member": "H and Cl", "note": "In HSE06 these two charges are never the lowest together. In HSE06's charge 0 the named bond is still whole, and another has broken. With the passivant: In HSE06's charge −1 the defect's rebonding has left Si112 short of a bond, about 4 Å away and 0.9 Å into the Si from interface 1, Si(001) under Si₄O₅N₂. In charge −1 an unpaired electron is centred there. A carrier on such an atom counts as staying at the defect, but the place given and the model of the images don't follow it there. With the passivant: In HSE06's charge −1 and −2 one of the stack's own H atoms has left its bond (Si112–H119), which makes another defect. Its energy and levels include that reaction.", "HSE06": 2.13, "HISS": 2.42, "TASK": 2.0, "r²SCAN": 1.74}, {"member": "N", "HSE06": 0.31, "HISS": 0.44, "TASK": 0.11, "r²SCAN": 0.16}, {"member": "OH", "note": "In HSE06 these two charges are never the lowest together. With the passivant: In HSE06's charge 0 the defect's rebonding has left Si112 short of a bond, about 4 Å away and 0.9 Å into the Si from interface 1, Si(001) under Si₄O₅N₂. In charge 0 an unpaired electron is centred there. A carrier on such an atom counts as staying at the defect, but the place given and the model of the images don't follow it there. With the passivant: In HSE06's charge 0 and −1 one of the stack's own H atoms has left its bond (Si112–H119), which makes another defect. Its energy and levels include that reaction.", "HSE06": 0.25, "HISS": 0.53, "TASK": -0.05, "r²SCAN": 0.02}], "agreement": {"margin": 0.05, "HISS against HSE06": {"on_each_member's_sign": {"agree": 6, "disagree": 0}, "on_each_pair's_order": {"agree": 12, "disagree": 1, "too_close_to_tell": 2}, "mean_difference": 0.278, "mean_absolute_difference_as_percent_of_the_mean_size": 32.1, "mean_absolute_difference_in_changes_between_members_as_percent_of_their_mean_size": 11.5}, "TASK against HSE06": {"on_each_member's_sign": {"agree": 4, "disagree": 0, "too_close_to_tell": 2}, "on_each_pair's_order": {"agree": 14, "disagree": 0, "too_close_to_tell": 1}, "mean_difference": -0.233, "mean_absolute_difference_as_percent_of_the_mean_size": 26.9, "mean_absolute_difference_in_changes_between_members_as_percent_of_their_mean_size": 9.0}, "r²SCAN against HSE06": {"on_each_member's_sign": {"agree": 4, "disagree": 0, "too_close_to_tell": 2}, "on_each_pair's_order": {"agree": 14, "disagree": 0, "too_close_to_tell": 1}, "mean_difference": -0.245, "mean_absolute_difference_as_percent_of_the_mean_size": 28.2, "mean_absolute_difference_in_changes_between_members_as_percent_of_their_mean_size": 9.3}}}]}